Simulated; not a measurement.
{"formula": "Lu2Ni2In", "space_group": "Cmmm", "property": "optical response and colour of a metal", "method": {"name": "r²SCAN", "program": "dft", "known_error": "In our tests on 21 metals, its reflectance near 633 nm missed the measured one by 4 percentage points in the median, but by 19 to 28 in copper, TiN and AuAl₂, and in an earlier test by 38 in VN."}, "notes": ["The spectrum is that of independent particles, without local fields or spin–orbit coupling. The free electrons' damping isn't calculated, but taken as 0.1 eV. The transitions between bands are smeared by 0.1 eV, and their lifetimes, which would smooth peaks and dips, are left out.", "A reflectance is a flat surface's at normal incidence, and the colour is that of its mirror reflection in daylight. They and ε are means over polarisations. The film is free-standing and has that mean ε, and the sunlight is AM1.5G. The sphere is far smaller than the wavelength, and a value for a range is a mean over photon energy.", "The lowest plasmon is taken as the first energy at which ε₁ rises through zero with an ε₂ under 2, or under 5 if that zero is sharp. The strongest peak of energy loss can lie far higher. Over 8 eV ε₁ often grazes zero, so the plasmon can be many eV wide, and another zero could have counted. Its energy hasn't been tested against measurement."], "structure": {"cell": {"a": 3.842, "b": 13.957, "c": 3.55}, "sites": [["Lu", "4i", 0, 0.1394, 0], ["Ni", "4j", 0, 0.3012, 0.5], ["In", "2c", 0.5, 0, 0.5]], "relaxed_in": "r²SCAN", "starting_structure": "a calculated one from the Materials Project"}, "values": {"unscreened_plasma_energy_of_free_electrons_eV": 4.77, "least_unscreened_plasma_energy_over_polarisations_eV": 2.9, "polarisation_of_plasmon_and_onset": "along a", "lowest_plasmon_eV": 12.83, "interband_onset_eV": null, "reflectance_percent": {"450 nm": 50, "550 nm": 53, "633 nm": 58, "650 nm": 59}, "permittivity_at_633_nm": {"ε1": -6.0, "ε2": 15}, "interband_ε2": {"0.5 eV": 70, "0.75 eV": 45, "1 eV": 28, "1.25 eV": 22, "1.5 eV": 23, "2 eV": 14, "3 eV": 11, "5 eV": 7.2}, "plasmonic_quality_−ε1/ε2_at_633_nm": 0.39, "colour_CIELAB": {"L*": 78, "a*": 3, "b*": 4, "C*": 5}, "sunlight_absorbed_by_an_opaque_piece_percent": 39, "daylight_through_a_10_nm_film_percent": 31, "width_of_hyperbolic_range_eV": 0.0, "absorption_of_a_small_sphere_in_water_um2_per_um3": {"400 to 700 nm": 20, "700 to 1350 nm": 5.8}, "mean_interband_ε2_from_800_to_2500_nm": 34}, "ground_state": {"method": "r²SCAN", "program": "dft", "energy_above_hull_meV_per_atom": 0, "magnetic_order": "none"}, "notes_on_the_results": {"notes": ["The free electrons' plasma energy is 4.77 eV (5.6 along a, 2.9 along b and 5.3 along c). The plasmon is given for light polarised along a, where the crystal conducts best. That polarisation's ε₁ first rises through zero at 2.35 eV, but with an ε₂ of 13 that is too damped to count as a plasmon. The lowest zero that is sharp, or has little loss, is the plasmon at 12.83 eV.", "For light polarised along a, the ε₂ of the transitions between bands is already over 1 at 0.3 eV, the lowest energy that is looked at, so no onset is given. A clear window, in which it stays under 1 just above the plasmon, is looked for only where the plasmon lies under 5 eV.", "At 633 nm, by axis, ε is −4.2 + 15i along a, 0.10 + 15i along b and −14 + 16i along c. Depending on the polarisation, it reflects 55% along a, 49% along b and 71% along c, a contrast of 22 points.", "The absorption of a small sphere of it in water has no strong, clear peak between 0.5 and 5 eV, but rises to 75 μm² per μm³ by 5 eV. The sphere's plasmon needs ε₁ near −3.5 and a small ε₂.", "From 1.95 eV to 2.66 eV, ε₁ is negative for one polarisation and positive for another, and that is the widest of several such stretches. But to count as hyperbolic it has to be larger in size than ε₂ in both, and no such range is 0.05 eV wide. Within that stretch it comes nearest at 2.52 eV, where ε is 1.6 + 15i along a, 0.73 + 14i along b and −5.5 + 9.7i along c."]}, "run_times": {"this_property": ["r²SCAN single point with independent-particle optics (5 atoms, 576 k-points, 49 empty bands): 40 min on 4 vCPUs (AMD EPYC)."]}}